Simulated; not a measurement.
{"title": "Diffusion of Au through HfC, by C vacancies", "series": ["Au in conducting carbides, on a non-metal's site", "Guests in HfC, on the C site"], "method": "Plane-wave PAW DFT in our DFT code, in a neutral periodic cell of the ideal crystal, of fixed size, at 0 K, with no zero-point energy or spin–orbit coupling. The learned potential PET-OMat-S 1.0 proposed starting structures, and gives none of the values. r²SCAN relaxed them with quicker settings: a 2×2×2 k-mesh, a smearing of 0.2 eV, coarser grids, larger cores for a host's late metals, and plane waves that fade out around 390 eV. r²SCAN's energies are single points at those structures, on a 5×5×5 mesh (interpolated from a coarser one) with that cutoff at 450 eV and a search for lower electronic and magnetic states, and are extrapolated from a smearing of 0.1 eV to none. PBEsol, RPBE and optB86b-vdW gave single points on the coarse mesh, with spin only where r²SCAN has moments and with those structures stretched to each one's own lattice, and take r²SCAN's correction for the mesh.", "search": "The potential found 9 forms and tried 82 paths between them. r²SCAN then made 10 relaxations, screened the saddles that could matter by single points, and made 4 climbing-image elastic bands, from bent starts. No saddle's vibrations were calculated. The search allows one vacancy, within 6.0 Å of the guest, and at most one host atom on a wrong site, so it leaves out clusters of vacancies. This is diffusion through the perfect lattice, while in a real film grain boundaries are often much faster.", "definitions": "The migration barrier is the highest saddle of the lowest path found on which the guest can travel without end, over the defect's lowest form. The pair has to travel as a whole, so the vacancy must also get round the guest, or leave it and come back. A binding energy is positive where the two attract. The activation energies are the highest saddle over the lone guest on its site, with and without the cost of making the vacancy, and hold at low temperature while few guests are paired. But where a vacancy costs less than the binding energy, most guests on these sites are paired in equilibrium, so the one with equilibrium vacancies counts from the pair, and equals the migration barrier. Clusters aren't allowed for. A guest that prefers another sort of site has to pay that difference too. A removed host atom goes to a reservoir at either of two limits. Each is where the host meets that pure element (hexagonal close-packed Hf; diamond) or, if that comes first, where the other element's vacancies cost nothing. Each method has its own limits, which are named as in r²SCAN. These are outer bounds, which ignore antisites, the host's other compounds and any that the guest would form. A relaxation volume is by how much the defect would swell a free crystal, and directions are on the conventional cell's three axes.", "known_errors": "Against measurements, the main method's activation energies with equilibrium vacancies, taken at a pure element's chemical potential or midway between the two and not at these records' narrower limits, were 51% off on average (2.25 eV, and at worst 101% too high, for Mo in MoSi₂) for 10 cases in TiC, ZrC, NbC, NiAl, MoSi₂, TiSi₂, CoSi₂ and TiN, and 9 were too high. That misses our mark for the values. The other functionals erred alike. The cell's size and the search's limits explain a part. The rest, which wasn't tested, is probably that real samples are off stoichiometry, and diffuse by clusters of defects or along boundaries. So diffusion in a real film may be many decades faster. The barrier wasn't checked apart from the other terms. In tests, a final mesh 1.6 times as dense moved 9 barriers by 0.01 eV on average (0.4% of their size, and 0.03 eV at most), and 21 vacancies' formation energies by 0.03 eV on average (1.4% of their size, and 0.13 eV at most). Cells of twice the size moved 14 barriers by 0.09 eV on average (3.0% of their size, and 0.39 eV at most), and 12 vacancies' formation energies by 0.07 eV on average (2.3% of their size, and 0.29 eV at most). VASP in our DFT code's place moved 7 barriers by 0.01 eV on average (0.3% of their size, and 0.02 eV at most), and 4 vacancies' formation energies by 0.01 eV on average (0.3% of their size, and 0.02 eV at most). The search can miss a lower path or form. Of 53 routes that a test searched again, twice as hard and with other potentials, 4 ended with a saddle or a resting form over 0.1 eV lower, and 2 with one that much higher, by up to 23% of the barrier. Binding energies are less sure in proportion. The denser mesh moved 7 of them by 0.03 eV on average (9% of their size, and 0.06 eV at most), and the larger cells moved 10 by 0.04 eV (10%, and 0.14 eV at most).", "host": {"name": "HfC", "structure": "rock salt", "space_group": "Fm-3m (225)", "r²SCAN lattice constants, Å": [4.641, 4.641, 4.641], "r²SCAN bulk modulus, GPa": 245, "supercell": "128 sites, at least 13.13 Å from their images", "formation energy, eV per atom": {"r²SCAN": -1.14, "PBEsol": -1.0, "RPBE": -0.97, "optB86b-vdW": -1.05}, "r²SCAN mean Bader charges, e": {"Hf": 2.07, "C": -2.07}, "r²SCAN chemical potentials, in eV from the pure elements'": {"Hf-rich (where C vacancies cost nothing)": {"Hf": -0.84, "C": -1.44}, "C-rich": {"Hf": -2.28, "C": 0.0}}}, "values": {"migration barrier, eV": {"r²SCAN": 4.05, "PBEsol": 3.79, "RPBE": 3.68, "optB86b-vdW": 3.9}, "vacancy's formation energy, eV": {"against pure C": {"r²SCAN": 1.44, "PBEsol": 1.22, "RPBE": 1.12, "optB86b-vdW": 1.42}, "Hf-rich (where C vacancies cost nothing)": {"r²SCAN": 0.0, "PBEsol": 0.0, "RPBE": 0.0, "optB86b-vdW": 0.0}, "C-rich": {"r²SCAN": 1.44, "PBEsol": 1.22, "RPBE": 1.12, "optB86b-vdW": 1.42}}, "activation energy with equilibrium vacancies, eV": {"Hf-rich (where C vacancies cost nothing)": {"r²SCAN": 4.05, "PBEsol": 3.79, "RPBE": 3.68, "optB86b-vdW": 3.9}, "C-rich": {"r²SCAN": 5.35, "PBEsol": 4.84, "RPBE": 4.64, "optB86b-vdW": 5.16}}, "binding energy of the lowest pair, eV": {"r²SCAN": 0.15, "PBEsol": 0.16, "RPBE": 0.16, "optB86b-vdW": 0.16}, "activation energy at a fixed concentration of vacancies, eV": {"r²SCAN": 3.9, "PBEsol": 3.62, "RPBE": 3.51, "optB86b-vdW": 3.74}, "r²SCAN binding energy of a pair 5.68 Å apart, eV": 0.15, "the path's highest hop that moves the guest": {"in which": "the guest moves 3.09 Å", "its top over the lowest pair, eV": {"r²SCAN": 2.49, "PBEsol": 2.48, "RPBE": 2.34, "optB86b-vdW": 2.57}}, "directions": "That barrier is for travel in all three dimensions.", "agreement": "r²SCAN, PBEsol, RPBE and optB86b-vdW put the migration barrier from 3.68 to 4.05 eV, a spread of 9% of r²SCAN's value."}, "rates": {"about": "Each is log₁₀ of a rate in s⁻¹, as ν exp(−E/kT) with that functional's energy. ν is 19 THz, the frequency in a sine-shaped well of the limiting hop's r²SCAN height, length and mass. That leaves out the entropy and the number of equivalent hops, which can add two or more decades, and an error of 0.1 eV is 0.75 decades at 400 °C.", "one pair's passages over the highest saddle": {"100 °C": {"r²SCAN": -41.4, "PBEsol": -37.8, "RPBE": -36.4, "optB86b-vdW": -39.4}, "400 °C": {"r²SCAN": -17.1, "PBEsol": -15.1, "RPBE": -14.2, "optB86b-vdW": -15.9}, "800 °C": {"r²SCAN": -5.7, "PBEsol": -4.5, "RPBE": -4.0, "optB86b-vdW": -5.0}}}, "the lowest form, in r²SCAN": {"form": "The guest is on a site of C, 0.02 Å from its centre. Empty site: C (5.7 Å from the guest).", "guest's nearest atoms' distances, Å": {"Hf": [2.57, 2.57, 2.57, 2.57, 2.57, 2.58], "C": [3.28, 3.28, 3.28, 3.28, 3.28, 3.29, 3.29, 3.29, 3.3, 3.3, 3.3, 3.3]}, "guest's moment, μB": 0.0, "relaxation volume, Å³": 18.4, "atoms around the guest (x y z from it, Å)": "Hf 0.01 0.01 2.57; Hf 2.57 -0.02 -0.04; Hf -0.02 2.57 -0.04; Hf -2.57 -0.01 -0.02; Hf -0.01 -2.57 -0.02; Hf 0.00 0.00 -2.58; C 2.32 2.32 0.01; C 0.00 -2.33 2.31; C -2.33 0.00 2.31; C 0.01 2.32 2.32; C 2.32 0.01 2.32; C -2.33 2.32 -0.02; C 2.32 -2.33 -0.02; C -2.33 -2.33 -0.02; C -2.33 0.00 -2.34; C 0.00 -2.33 -2.34; C -0.01 2.32 -2.34; C 2.32 -0.01 -2.34"}, "the highest saddle, in r²SCAN": {"on a hop in which": "an atom of C moves 2.12 Å", "that atom's nearest atoms' distances, Å": {"C": [1.99], "Hf": [2.11, 2.14, 2.26], "Au": [2.3]}, "guest's nearest atoms' distances, Å": {"C": [2.3], "Hf": [2.55, 2.55, 2.58, 2.59, 2.59, 2.59]}, "guest's Bader charge, e": -1.05, "guest's Bader volume, Å³": 19.5, "guest's moment, μB": 0.0, "relaxation volume, Å³": 23.8, "atoms around the guest (x y z from it, Å)": "C -1.63 -1.42 0.78; Hf 0.15 -2.54 -0.06; Hf 0.09 0.11 2.55; Hf 0.07 0.06 -2.58; Hf 2.59 0.05 -0.02; Hf 0.07 2.59 -0.04; Hf -2.57 0.27 -0.14; C -2.20 -0.10 2.15; C 0.04 -2.29 -2.30; C -2.27 0.04 -2.36; C 0.06 2.33 2.32; C 2.37 -2.29 0.00; C 2.37 0.03 2.30; C -2.27 2.43 -0.03; C 0.07 2.38 -2.36; C 2.39 0.05 -2.36; C 2.41 2.39 -0.02"}, "path": {"about": "Energies here are r²SCAN's with the quicker settings, over form A, which is the lowest with the final ones. These hops can be repeated without end, and each round advances the guest by 1.64 Å along [1 1 0] on average.", "forms": {"A": {"energy, eV": 0.0, "form": "The guest is on a site of C, 0.02 Å from its centre. Empty site: C (5.7 Å from the guest)."}, "B": {"energy, eV": 0.13, "form": "The guest is on a site of C, 0.09 Å from its centre. Empty site: C (3.2 Å from the guest)."}, "C": {"energy, eV": 3.65, "form": "The guest is on a site of C, 0.01 Å from its centre. Empty or shared sites: C (3.3 Å from the guest), C (3.3 Å from the guest). An atom of C (2.2 Å from the guest) lies off the sites, 1.49 Å from an atom of C."}}, "hops": [{"from": "B", "to": "C", "in which": "an atom of C moves 2.12 Å", "top, eV": 4.17}, {"from": "C", "to": "B", "in which": "an atom of C moves 2.12 Å", "top, eV": 4.17}, {"from": "B", "to": "B", "in which": "the guest moves 3.09 Å", "top, eV": 2.51}]}, "run_times": ["r²SCAN relaxation of the perfect supercell, in our DFT code (128 atoms): 133 s on 16 vCPUs (AMD EPYC).", "r²SCAN single points at the full cutoff, on the fine mesh with a search for lower electronic states, and on the coarse mesh, in our DFT code, 2 runs (127 to 128 atoms): 469 to 510 s each on 32 vCPUs (AMD EPYC).", "single points in PBEsol, RPBE, optB86b-vdW, in our DFT code, 2 runs (127 to 128 atoms): 203 to 237 s each on 8 vCPUs (AMD EPYC).", "relaxations of a reference crystal or molecule in each functional, in our DFT code, 8 runs (1 to 8 atoms): 5 to 24 s each on 8 vCPUs (AMD EPYC, Intel Xeon).", "a search for forms and paths with the learned potential PET-OMat-S 1.0, which only proposes structures (127 atoms): 1,230 s on 8 vCPUs (AMD EPYC).", "a stretch of the search for the lowest path, which is many r²SCAN relaxations and elastic bands, in our DFT code (127 atoms): 155 s on one H100.", "r²SCAN single points at the full cutoff, on the fine mesh with a search for lower electronic states, and on the coarse mesh, in our DFT code, 4 runs (127 to 128 atoms): 40 to 57 s each on one H100.", "single points in PBEsol, RPBE, optB86b-vdW, in our DFT code, 2 runs (127 to 128 atoms): 15 to 45 s each on one H100.", "a search for single sites' forms with the learned potential PET-OMat-S 1.0, which only proposes structures, 2 runs (127 to 128 atoms): 89 to 535 s each on 4 vCPUs (AMD EPYC).", "r²SCAN relaxations of one site, in our DFT code, 2 runs (127 to 128 atoms): 105 to 154 s each on 8 vCPUs (AMD EPYC, AMD EPYC 9755)."]}